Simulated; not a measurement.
{"formula": "C19H13CoNO5", "space_group": "C2/c", "property": "relaxed structure and formation energy", "method": {"name": "r²SCAN+rVV10", "program": "dft", "known_error": "On molecular and organic crystals with hydrogen in our tests, none with a Hubbard U, it put 14 formation energies 0.1 eV per atom below their measured enthalpies, and made volumes 5% too small, on average. Its competing phases and elements may have used any of our builds. Put on one zero, their energies agreed within 0.13 meV per atom in nine of ten, but about one magnetic run in fifty ended in another state."}, "notes": ["The hull is built from a list of measured and predicted phases of these elements, in the same method. Most of those were relaxed by a learned potential and then loosely by DFT, which in a few left the potential's cell as it was.", "In our tests the cohesive energies of 22 transition metals missed by 0.4 eV per atom on average, and a compound carries its elements' errors in proportion.", "The formation energy leaves out zero-point energy, which matters with so much hydrogen.", "An organic compound can lie far above the hull and still keep, since its bonds change only over high barriers.", "The groups are judged by their atoms' distances, and leave out bonds to metals.", "A label such as H1 counts that element's sites, in the structure's order.", "The formation energy is relative to N₂ molecules, H₂ molecules, ferromagnetic fcc Co (lower in r²SCAN+rVV10 than its usual form), graphite and O₂ molecules.", "Our list of phases has no other structure of this formula, so none was compared.", "Without a U, the gap in r²SCAN+rVV10 of a compound with moments on an open d shell can be several times too narrow.", "r²SCAN+rVV10 can choose the wrong magnetic order, or give one to a crystal that really has none."], "values": {"formation_energy_eV_per_atom": -0.223, "energy_above_hull_meV_per_atom": 227, "cohesive_energy_eV_per_atom": 5.37, "band_gap_eV": 1.22, "gap_is_direct": false, "least_direct_gap_eV": 1.27, "density_g_per_cm3": 1.8, "volume_Å3_per_atom": 9.35, "magnetic_order": "antiferromagnetic", "kind_of_order_is_decided_in_this_method": true, "net_moment_μB_per_formula_unit": 0.0, "covalent_groups_of_non_metals_per_formula_unit": {"C11H9NO": 1, "C8H4O4": 1}, "dimensions_of_bonding": 3, "is_polar": false, "nearest_neighbours_Å": {"H–C": 1.08, "C–O": 1.26, "N–O": 1.33, "C–C": 1.37, "Co–O": 2.05}, "neighbours": {"N": "1 O at 1.33 Å and 2 C at 1.34 Å", "H1, H2, H3, H4, H5, H6 and H7": "1 C at 1.08 Å", "Co": "6 O (2 at 2.05, 2 at 2.07 and 2 at 2.08 Å) [CoO₆ octahedron, angles 85 to 95°]", "C1, C2 and C10": "3 C at 1.40 to 1.50 Å", "C3, C5, C6, C7, C9 and C11": "1 H at 1.08 Å and 2 C at 1.37 to 1.40 Å (C–C–C 120 to 121°)", "C4": "1 H at 1.08 Å, 1 N at 1.34 Å and 1 C at 1.37 Å (N–C–C 120°)", "C8": "2 O at 1.26 Å (127° apart) and 1 C at 1.50 Å", "O1": "1 N at 1.33 Å and 2 Co at 2.05 Å", "O2 and O3": "1 C at 1.26 Å and 1 Co at 2.07 to 2.08 Å (C–O–Co 126 to 135°)"}, "shortest_distances_of_other_pairs_Å": {"Co–Co": 3.55}, "lowest_mixture_of_other_formulas": [{"formula": "C", "share_of_atoms": 0.487}, {"formula": "H2O", "space_group": "R-3", "share_of_atoms": 0.308, "formation_energy_eV_per_atom": -1.067, "structure_is_from": "the Materials Project"}, {"formula": "NH3·H2O", "space_group": "Pbca", "share_of_atoms": 0.179, "formation_energy_eV_per_atom": -0.675}, {"formula": "Co", "share_of_atoms": 0.026}], "energy_above_that_mixture_meV_per_atom": 227}, "structure": {"cell": {"a": 12.886, "b": 17.83, "c": 7.105, "beta": 116.73}, "sites": [["N", "4e", 0, 0.132, 0.25], ["H", "4e", 0, 0.5882, 0.25], ["H", "8f", 0.0744, 0.2316, 0.6623], ["H", "8f", 0.1735, 0.1334, 0.3293], ["H", "8f", 0.1771, 0.3822, 0.2934], ["H", "8f", 0.1777, 0.4826, 0.7997], ["H", "8f", 0.182, 0.2729, 0.326], ["H", "8f", 0.1628, 0.3581, 0.762], ["Co", "4a", 0, 0, 0], ["C", "4e", 0, 0.2877, 0.25], ["C", "4e", 0, 0.3701, 0.25], ["C", "4e", 0, 0.5274, 0.25], ["C", "8f", 0.0995, 0.169, 0.296], ["C", "8f", 0.0991, 0.4106, 0.2767], ["C", "8f", 0.1005, 0.246, 0.2929], ["C", "8f", 0.0992, 0.4883, 0.2777], ["C", "8f", 0.143, 0.103, 0.8778], ["C", "8f", 0.1518, 0.24, 0.8096], ["C", "8f", 0.2007, 0.1784, 0.9415], ["C", "8f", 0.2006, 0.3109, 0.867], ["O", "4e", 0, 0.0572, 0.25], ["O", "8f", 0.0997, 0.0874, 0.6846], ["O", "8f", 0.1409, 0.0626, 0.0218]], "relaxed_in": "r²SCAN+rVV10", "before_relaxation": {"source": "a measured one from the Crystallography Open Database", "space_group": "C2/c", "cell": {"a": 12.994, "b": 17.903, "c": 7.18, "beta": 116.29}, "sites": [["N", "4e", 0, 0.1322, 0.25], ["H", "4e", 0, 0.579, 0.25], ["H", "8f", 0.0867, 0.2346, 0.6837], ["H", "8f", 0.1662, 0.1418, 0.3235], ["H", "8f", 0.1663, 0.384, 0.3008], ["H", "8f", 0.1665, 0.4863, 0.8035], ["H", "8f", 0.1684, 0.2712, 0.3164], ["H", "8f", 0.1694, 0.3523, 0.78], ["Co", "4a", 0, 0, 0], ["C", "4e", 0, 0.2872, 0.25], ["C", "4e", 0, 0.3696, 0.25], ["C", "4e", 0, 0.526, 0.25], ["C", "8f", 0.0977, 0.1689, 0.2921], ["C", "8f", 0.0984, 0.4101, 0.2804], ["C", "8f", 0.0991, 0.2458, 0.2901], ["C", "8f", 0.0987, 0.4872, 0.2814], ["C", "8f", 0.1436, 0.1029, 0.8759], ["C", "8f", 0.1533, 0.2406, 0.812], ["C", "8f", 0.2008, 0.1783, 0.9404], ["C", "8f", 0.2021, 0.311, 0.87], ["O", "4e", 0, 0.0572, 0.25], ["O", "8f", 0.1017, 0.0878, 0.6862], ["O", "8f", 0.1402, 0.063, 0.018]]}}, "measured": ["Measured at 100 K: a = 12.994 Å, b = 17.903 Å, c = 7.180 Å and β = 116.29° (Munn et al., Acta Crystallographica B, 2014; COD 2105726). The relaxed volume is 2.6% smaller. In the measured cell, the relaxed fractional coordinates put every atom but H within 0.04 Å of its measured place, and every H within 0.18 Å. A measured place of H is often rough, above all where it was found with X-rays, which hardly see H and put it too near the atom that it is bonded to."], "notes_on_the_results": {"notes": ["DFT reaches this structure both by itself and after a learned potential has taken the relaxation's first steps. No distortion of lower symmetry was looked for, except any that an order of spins or orbitals brings, so the crystal may be unstable against one.", "Through its 6 O, Co shares corners with 2 Co (Co–O–Co 120°). That count leaves out N and C.", "The band gap is indirect, from Γ to a point near k = (0.31, 0.69, −0.35). The least direct gap lies at a point near k = (0.31, 0.69, −0.35). Here k is in the reciprocal axes of the conventional cell."]}, "run_times": {"relaxation_and_ground_state": ["The learned potential PET-OMat, first guess at the structure, which DFT may not use (78 atoms): 43 s on 4 vCPUs (AMD EPYC).", "r²SCAN+rVV10 single point, 13 runs: from 8 s (78 atoms, 12 k-points, light settings) to 64 s (78 atoms, 60 k-points, spin-polarised) on 16 vCPUs (AMD EPYC), summing to 5.8 min.", "r²SCAN+rVV10 relaxation, 3 runs (78 atoms, spin-polarised): from 30 s (12 k-points, 7 steps) to 59 s (12 k-points, 11 steps) on 16 vCPUs (AMD EPYC), summing to 2.1 min.", "r²SCAN+rVV10 single point with band energies, 3 runs (78 atoms, 60 k-points, spin-polarised): from 2.2 min (bands at 68 k-points) to 2.5 min (bands at 66 k-points) on 16 vCPUs (AMD EPYC), summing to 7.0 min.", "Together these used 4.0 vCPU-hours."]}}